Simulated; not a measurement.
{"material": "amorphous Sn₁₄Te₈₆", "family": "selector and phase-change alloys", "design": {"base": "Te", "second": "Sn", "second_percent": 14, "third": null, "third_percent": 0, "fourth": null, "fourth_percent": 0}, "nominal_atomic_percent": {"Sn": 14.0, "Te": 86.0}, "method": "One cell of this glass, which learned potentials quenched from the melt and DFT then relaxed. One cell's values scatter about the glass's. The melts were cooled under a load, which was chosen to bring six trial glasses near their measured densities. So fast a quench leaves more disorder than a real glass has, and the composition may really crystallise or unmix. VASP then calculated the cells in r²SCAN+rVV10 at one k-point, without spin. A cell counts as relaxed if no force is over 0.15 eV/Å. A learned potential proposes how the ions follow a strain or a field, and directions in which it slides are pinned. That can leave one cell's modulus a fifth too high. The moduli are Voigt's averages, an upper bound. Neighbours are counted within 0.4 Å of the sum of their covalent radii but not across four-membered rings, and their means are over the atoms. The mean bond length averages each kind of bond's median. The formation energy is from the elements' crystals and molecules, whose runs had their own cutoff and k-meshes, with no correction. The electrons' responses are plain r²SCAN's. The spectrum is of independent electrons on a finer mesh, with the empty bands raised by HSE06's shift. Tauc's line is fitted where α is 100,000 to 400,000 per cm. The index is at 1550 nm, from that spectrum alone. The index leaves out the defects' absorption, below the Tauc gap or under 0.25 eV in r²SCAN. A nearly gapless cell's index can be a fifth from the others'.", "check_against_measurements": {"summary": "Against measurements on chalcogenide films and glasses, this method's mean error, and its root-mean-square error in a change, were: density 3% low and 4% (32 cases, and 1 with no value); Young's modulus 14% low and 20% (32 cases); index 7% high and 11% (18 cases); dielectric constant κ 4% high and 24% (8 cases, and 2 with no value); Tauc gap 22% low and 29% (27 cases). Over amorphous materials of all sorts, they were 1% high and 2% for 50 bond lengths, and 1% high and 13% for 53 coordination numbers. Between like materials the Tauc gap did no better than predicting no change. There were too few cases to judge dielectric constant κ. No formation energy or thermal conductivity was compared.", "properties": {"density": {"bar": "met", "least_change_taken_as_resolved": "10%"}, "Young's modulus": {"bar": "missed, with an error in a change of 20%, against a bar of 13% and 44% for predicting no change", "least_change_taken_as_resolved": "22%"}, "refractive index": {"bar": "missed, with an error in a change of 11%, against a bar of 3.5% and 22% for predicting no change", "least_change_taken_as_resolved": "13%"}, "mean bond length": {"bar": "missed, with an error in a change of 2.7% among films, against a bar of 2% and 22% for predicting no change", "least_change_taken_as_resolved": "4%"}, "mean coordination number": {"bar": "missed, with an error in a change of 13% (15% among films), against a bar of 10% and 69% for predicting no change", "least_change_taken_as_resolved": "17%"}}, "failed": {"Tauc gap, between like materials": "an error in a change of 29%, against a bar of 9% and 24% for predicting no change"}}, "atoms_in_the_cell": {"Sn": 14, "Te": 86}, "density_g_per_cm3": 6.022, "youngs_modulus_gpa": 20.811, "mean_coordination": 2.76, "mean_bond_length_angstrom": 2.944, "formation_energy_ev_per_atom": 0.039, "refractive_index": 5.411, "bulk_modulus_gpa": 22.366, "shear_modulus_gpa": 7.737, "hse06_gap_between_levels_at_gamma_ev": 0.26, "failures": ["It gave no response to a field. Its gap in r²SCAN is under 0.25 eV, which is too narrow for a finite field."], "structure_from_the_learned_potential": {"cubic_cell_side_angstrom": 15.081, "positions_angstrom": {"Sn": [[13.47, 14.861, 13.365], [1.306, 6.788, 1.845], [12.538, 2.755, 3.781], [13.416, 1.693, 8.007], [7.041, 14.949, 11.056], [0.593, 0.364, 1.908], [4.013, 0.721, 3.755], [2.291, 12.394, 14.832], [14.007, 7.673, 8.327], [11.14, 5.321, 13.713], [11.033, 14.632, 5.355], [10.07, 0.093, 10.723], [12.933, 11.958, 10.617], [8.257, 14.678, 6.333]], "Te": [[7.162, 12.292, 3.305], [12.528, 10.623, 5.868], [13.095, 14.047, 1.294], [5.869, 2.022, 15.019], [7.852, 11.766, 11.602], [4.624, 13.744, 9.759], [12.333, 10.104, 14.176], [1.35, 0.081, 14.104], [14.589, 4.477, 8.15], [9.731, 11.48, 4.833], [8.763, 12.336, 8.078], [14.144, 7.926, 13.828], [14.686, 1.149, 5.035], [0.399, 10.303, 11.576], [5.276, 6.146, 3.802], [1.579, 2.202, 10.321], [4.069, 9.871, 4.857], [11.232, 13.654, 8.594], [2.502, 9.525, 0.8], [8.749, 7.722, 9.774], [9.766, 7.753, 5.653], [5.072, 7.052, 8.044], [6.037, 12.677, 13.786], [8.182, 1.836, 4.052], [8.283, 5.421, 5.522], [5.233, 2.913, 5.544], [9.546, 7.949, 14.03], [3.715, 11.676, 12.458], [5.594, 2.679, 10.749], [5.681, 11.537, 7.992], [2.033, 12.885, 6.349], [10.995, 0.449, 2.574], [4.432, 13.148, 1.463], [2.713, 9.254, 8.01], [9.011, 13.971, 14.824], [12.893, 2.647, 14.133], [10.594, 5.531, 9.497], [3.398, 5.623, 13.066], [12.667, 6.666, 11.283], [6.504, 9.286, 6.088], [11.079, 2.357, 6.355], [13.941, 10.587, 2.647], [13.71, 13.633, 5.536], [7.287, 4.584, 0.914], [11.893, 6.308, 6.684], [0.909, 5.294, 14.156], [4.92, 0.81, 7.858], [1.489, 4.197, 3.624], [4.323, 5.647, 1.184], [14.225, 5.015, 4.935], [6.717, 4.944, 11.895], [3.339, 1.799, 12.387], [2.788, 3.92, 6.642], [1.323, 11.97, 8.978], [10.582, 10.335, 2.381], [2.885, 7.312, 4.69], [0.368, 8.87, 6.01], [6.438, 8.325, 13.441], [12.026, 2.106, 10.818], [8.013, 1.427, 8.465], [7.254, 5.211, 8.064], [14.417, 2.954, 1.382], [5.728, 13.621, 5.467], [1.537, 11.148, 2.971], [3.417, 5.046, 9.147], [10.311, 9.204, 11.526], [9.858, 3.398, 0.643], [5.95, 8.357, 1.16], [8.423, 7.111, 1.812], [6.752, 0.327, 2.193], [10.897, 4.983, 2.843], [8.625, 1.507, 13.557], [9.319, 3.829, 11.556], [8.536, 11.159, 0.725], [6.231, 9.911, 10.309], [12.853, 6.454, 0.846], [3.591, 8.522, 13.008], [12.137, 9.965, 8.566], [3.456, 2.837, 1.351], [13.929, 7.93, 3.656], [2.251, 0.519, 6.795], [10.803, 13.098, 12.781], [14.461, 11.962, 14.072], [14.791, 14.07, 9.931], [1.404, 8.046, 10.14], [14.84, 4.397, 10.992]]}}, "structure_relaxed_by_dft": {"cubic_cell_side_angstrom": 15.16, "positions_angstrom": {"Sn": [[13.367, 0.124, 13.191], [1.321, 6.784, 1.938], [12.663, 2.86, 3.81], [13.426, 1.711, 8.128], [6.809, 14.624, 11.494], [0.434, 0.261, 1.93], [4.161, 0.794, 3.892], [2.422, 12.439, 14.867], [13.888, 7.908, 8.573], [11.158, 5.404, 13.917], [11.262, 14.813, 5.278], [9.748, 0.095, 10.548], [13.113, 12.276, 10.54], [8.417, 14.62, 6.056]], "Te": [[7.408, 12.289, 2.946], [12.72, 10.871, 5.651], [13.059, 14.151, 1.034], [5.762, 2.056, 0.028], [7.99, 11.749, 11.427], [4.755, 13.688, 9.617], [12.803, 10.334, 14.379], [1.477, 0.048, 14.305], [14.59, 4.386, 8.467], [9.691, 11.275, 4.757], [8.866, 12.345, 7.911], [14.422, 7.995, 14.012], [14.924, 1.428, 5.402], [0.589, 10.606, 11.476], [4.579, 6.106, 4.331], [1.73, 2.161, 10.502], [5.083, 10.201, 3.783], [11.242, 13.836, 8.568], [2.011, 9.665, 0.8], [8.902, 7.619, 9.989], [9.615, 7.818, 5.918], [4.996, 6.783, 8.35], [6.134, 12.58, 13.75], [8.129, 1.978, 4.091], [8.22, 5.444, 5.856], [5.55, 2.898, 5.459], [9.53, 7.964, 14.198], [3.739, 11.636, 12.429], [5.864, 2.612, 10.744], [5.882, 11.411, 7.764], [2.087, 12.992, 6.023], [11.119, 0.588, 2.535], [4.788, 13.039, 1.359], [2.609, 8.726, 7.901], [9.071, 14.132, 14.78], [12.572, 2.671, 14.445], [10.769, 5.478, 9.654], [3.466, 5.564, 13.35], [12.881, 6.679, 11.563], [6.553, 9.174, 5.847], [11.105, 2.355, 6.388], [13.529, 10.733, 2.796], [14.005, 13.881, 5.472], [7.162, 4.788, 1.26], [11.875, 6.453, 6.905], [0.902, 5.268, 14.378], [5.3, 0.755, 7.956], [1.242, 4.164, 3.627], [4.168, 5.66, 1.556], [14.218, 5.239, 5.089], [6.81, 4.806, 12.284], [3.739, 1.594, 12.379], [2.898, 3.725, 6.736], [1.406, 11.911, 8.534], [10.472, 9.826, 2.422], [2.912, 8.282, 4.357], [15.148, 9.23, 6.192], [6.523, 8.045, 13.396], [11.847, 2.027, 10.825], [8.355, 1.483, 8.017], [7.408, 5.193, 8.472], [14.492, 3.019, 1.453], [5.855, 13.585, 5.316], [1.227, 11.243, 2.962], [3.313, 4.629, 9.347], [10.478, 9.088, 11.817], [9.722, 3.616, 0.765], [5.766, 8.623, 0.926], [7.929, 7.356, 2.177], [6.769, 0.454, 2.15], [10.941, 5.082, 2.897], [8.433, 1.51, 13.695], [9.584, 3.856, 11.848], [8.755, 11.045, 0.615], [6.333, 9.872, 10.18], [12.835, 6.588, 1.026], [3.622, 8.375, 13.04], [12.139, 10.178, 8.779], [3.345, 2.863, 1.592], [13.909, 7.834, 3.703], [2.49, 0.67, 6.723], [10.991, 13.411, 12.766], [14.687, 12.393, 14.041], [15.158, 14.104, 9.522], [1.374, 8.174, 10.286], [14.816, 4.373, 11.253]]}}, "run_times": ["melt and quench on a learned NEP in LAMMPS, and an anneal on PET-MAD-S 1.6, 6 runs (100 atoms): 621 to 657 s each on 4 vCPUs (Intel Xeon).", "r²SCAN+rVV10 relaxation in VASP, 6 runs (100 atoms): 1,259 to 2,860 s each on 16 vCPUs (AMD EPYC, Intel Xeon).", "a step, with no result, 4 runs: 121 to 174 s each on 16 vCPUs (AMD EPYC, Intel Xeon).", "r²SCAN+rVV10 elastic constants in VASP, 6 runs (100 atoms): 1,539 to 2,951 s each on 16 vCPUs (AMD EPYC, Intel Xeon).", "HSE06 levels in VASP, 4 runs (100 atoms): 274 to 331 s each on 16 vCPUs (AMD EPYC, Intel Xeon).", "r²SCAN optical spectrum in VASP, 4 runs (100 atoms): 547 to 755 s each on 16 vCPUs (AMD EPYC, Intel Xeon)."]}